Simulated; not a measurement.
{"formula": "TiNiZn", "space_group": "Cmcm", "property": "Bader charges", "method": {"name": "r²SCAN, with Bader's analysis of the density", "program": "our DFT code", "known_error": "In our tests on over 100 crystals, our DFT code's and VASP's mean charges of an element differed by 0.01 e in the median, and by about 0.3 e at most, in perchlorates, where our DFT code's match a calculation with all the electrons."}, "notes": ["A Bader charge is not an oxidation state: in a salt it's usually smaller, and in an alloy it also counts how the atoms share the space.", "Our own script averages the atoms' charges, and gives any maximum of the density on a bond between two like atoms of a non-metal or metalloid to those atoms.", "Electrons between the atoms, as in an electride, count as an atom's unless the density has a maximum there."], "structure": {"cell": {"a": 4.077, "b": 7.911, "c": 4.974}, "sites": [["Ti", "4c", 0, 0.3074, 0.25], ["Ni", "4c", 0, 0.6209, 0.25], ["Zn", "4a", 0, 0, 0]], "relaxed_in": "r²SCAN", "starting_structure": "a calculated one from the Alexandria database"}, "values": {"mean_charges_e": {"Ti": 1.39, "Ni": -1.13, "Zn": -0.26}, "mean_basin_volumes_Å3": {"Ti": 10.2, "Ni": 16.1, "Zn": 13.8}}, "ground_state": {"method": "r²SCAN", "program": "our DFT code", "energy_above_hull_meV_per_atom": 0, "magnetic_order": "none"}, "run_times": {"this_property": ["Our DFT code, r²SCAN single point with Bader charges (6 atoms, 1,152 k-points): 30 s on 4 vCPUs (AMD EPYC)."]}}